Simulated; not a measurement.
{"formula": "Ba8Cu3In4N5", "space_group": "Immm", "property": "plasma frequency and Fermi velocity", "method": {"name": "r²SCAN+rVV10", "program": "The DFT code and BoltzTraP2 26.3.1", "known_error": "In our tests on 28 metals, its plasma frequencies missed the measured ones by 13% in the median and were mostly too high, most of all in the magnets Fe and FeSn, at 1.7 and 2.6 times the measured."}, "notes": ["BoltzTraP2 interpolated the bands from 10891 irreducible k-points. The sums over the Fermi surface are at 300 K, without spin–orbit coupling. The plasma frequency is Drude's, unscreened. All electrons are taken to have one mean free path λ, which isn't calculated. Correlations that make electrons heavier are left out."], "caution": "Some of these results are doubtful; see the notes after them.", "values": {"plasma_frequency_eV": 2.24, "rms_fermi_velocity_1e5_m_per_s": 4.34, "resistivity_times_mean_free_path_1e-16_ohm_m2": 52.7, "lowest_plasma_frequency_eV": 0.63, "highest_plasma_frequency_eV": 3.7, "resistivity_times_mean_free_path_along_best_axis_1e-16_ohm_m2": 22.1, "resistivity_times_mean_free_path_along_worst_axis_1e-16_ohm_m2": 316}, "structure": {"cell": {"a": 3.929, "b": 12.597, "c": 20.079}, "sites": [["Ba", "8l", 0, 0.3433, 0.403], ["Ba", "8l", 0, 0.3552, 0.2082], ["Cu", "2a", 0, 0, 0], ["Cu", "4i", 0, 0, 0.1923], ["In", "4g", 0, 0.3636, 0], ["In", "4i", 0, 0, 0.4196], ["N", "2b", 0, 0.5, 0.5], ["N", "8l", 0, 0.1475, 0.1948]], "relaxed_in": "r²SCAN+rVV10", "starting_structure": "a calculated one from the Open Quantum Materials Database"}, "ground_state": {"method": "r²SCAN+rVV10", "program": "dft", "energy_above_hull_meV_per_atom": 4, "magnetic_order": "none"}, "notes_on_the_results": {"notes": ["The plasma frequency is 3.70 eV along a, 1.01 along c and 0.63 along b, with a root mean square of 2.24. On their own k-mesh, these sums have 0.25 states per eV and atom at the Fermi level.", "The resistivity times λ is 22.1 × 10⁻¹⁶ Ω m² along a, 118 along c and 316 along b, with a harmonic mean of 52.7.", "Its free electrons move almost only along one direction. Such a metal often opens a gap by a Peierls distortion, which needs a larger cell or less symmetry than the relaxation allows."]}, "run_times": {"this_property": ["r²SCAN+rVV10 single point with band energies, 27 runs (20 atoms, 96 k-points): from 18 s (bands at 39 k-points) to 2.5 min (bands at 988 k-points) on 16 vCPUs (AMD EPYC), summing to 39 min.", "BoltzTraP2, band interpolation and Boltzmann transport, 5 runs (20 atoms, 6 bands): from 3 s (39 irreducible k-points) to 10 s (1,364 irreducible k-points) on 4 vCPUs (AMD EPYC), summing to 23 s.", "BoltzTraP2, band interpolation and Boltzmann transport, 2 runs (20 atoms, 6 bands): 97 s (3,952 irreducible k-points) and 8.3 min (10,891 irreducible k-points) on 32 vCPUs (AMD EPYC).", "Together these used 16 vCPU-hours."]}}